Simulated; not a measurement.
{"formula": "Sc2Ir", "space_group": "Fd-3m", "property": "Mössbauer parameters", "of": {"nucleus": "193Ir"}, "method": {"name": "r²SCAN", "program": "dft", "known_error": "These runs use's own PAW data, which differ from the ground state's."}, "notes": ["Spin–orbit coupling is left out, which can move the gradients at and beside Ir. In our tests it moved some heavy elements' by next to nothing, and Bi's in Bi₂Se₃ by over half.", "The remaining notes are on the crystal's structure and ground state.", "A real form can lie above another if it is made at high pressure or temperature. DFT can also misrank two forms, as r²SCAN puts rutile above anatase, and hcp Co above bcc."], "structure": {"origin_choice": 2, "cell": {"a": 12.273}, "sites": [["Sc", "16c", 0, 0, 0], ["Sc", "48f", 0.4367, 0.125, 0.125], ["Ir", "32e", 0.2156, 0.2156, 0.2156]], "relaxed_in": "r²SCAN", "starting_structure": "a calculated one from the Materials Project"}, "values": {"sites": {"Ir": {"isomer_shift_mm_per_s": 1.93, "quadrupole_splitting_mm_per_s": 0.23, "Vzz_1e21_V_per_m2": 1.46, "asymmetry": 0, "Vzz_axis": "along ⟨111⟩"}}}, "ground_state": {"method": "r²SCAN", "program": "dft", "energy_above_hull_meV_per_atom": 49, "magnetic_order": "none"}, "notes_on_the_results": {"notes": ["The parameters are for atoms at rest. Velocities are for the γ ray of 73 keV. The splitting has the sign of eQVzz, for the ground level's tabulated quadrupole moment Q of +751 mb (Stone, IAEA, INDC(NDS)-0833, 2021).", "By Löwdin's projections in the DFT code, Ir's d orbitals hold 8.18 electrons, and dxy + dx²−y² − (dxz + dyz)/2 − dz² is +0.04, with z along the axis of Vzz. These counts move charge from anions to cations, so they compare only between sites with like neighbours, and to about 0.03 electron. A positive imbalance makes Vzz more positive, but uneven p orbitals, which aren't counted, often outweigh it.", "The isomer shift is against Ir metal, from the density at the nucleus by a straight line that is fitted to the measured shifts of 7 sites. So few sites make the known error itself unsure, and five of them are complex ions, which we calculated in salts of our own choice.", "The remaining notes are on the crystal's structure and ground state.", "Another structure of this formula, one built by analogy in space group I4/mcm, lies 23 meV per atom below the crystal."]}, "run_times": {"this_property": ["r²SCAN single point with electric field gradients (24 atoms, 432 k-points): 54 s on 4 vCPUs (Intel Xeon).", "r²SCAN single point with electric field gradients on a coarser k-mesh as a check (24 atoms, 6×6×6 k-mesh): 37 s on 4 vCPUs (Intel Xeon).", "r²SCAN single point (24 atoms, 6×6×6 k-mesh): 43 s on 4 vCPUs (AMD EPYC).", "Together these used 8.9 vCPU-minutes."]}}